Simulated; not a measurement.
{"formula": "Fe3P", "space_group": "I-4", "property": "relaxed structure and ground state", "method": {"name": "r²SCAN0", "program": "dft", "in_general": "The crystal is relaxed with density functional theory in a plane-wave PAW code, using r²SCAN0, a hybrid of r²SCAN with a quarter of exact exchange, with spin. DFT starts from a learned potential's guess (PET-MAD or PET-OMat) where that lies near the starting structure, and from the starting structure too where the guess goes far. A few collinear magnetic orders are tried wherever a moment survives, and the relaxation keeps the starting symmetry unless such an order lowers it. All this is at 0 K, for perfectly ordered crystals, without zero-point energy, spin–orbit coupling, a Hubbard U or long-range dispersion forces. Here r²SCAN relaxes each crystal first and searches its magnetic orders. r²SCAN0 then relaxes it again on a coarser k-mesh, and its energy is corrected to the usual mesh by the change that r²SCAN shows between the two. In HSE06, where we tested it, that leaves an error of about 2 meV per atom in an insulator, and up to 20 in a metal. Where both functionals give a crystal no moments and a gap of over 0.15 eV, and r²SCAN shows that the coarser mesh displaces its structure, that is corrected in the same way.", "caveats": ["In a magnetic alloy or element, r²SCAN0 has several states of the d orbitals, and one of lower symmetry may lie below this one. In our tests in HSE06 one did in four of eight such metals, by 0.04 to 0.21 eV per atom. Opposed spins can themselves lower the symmetry and reach such a state, so the difference between the two orders may be off by as much."]}, "notes": ["In a magnetic alloy or element, r²SCAN0 has several states of the d orbitals, and one of lower symmetry may lie below this one. In our tests in HSE06 one did in four of eight such metals, by 0.04 to 0.21 eV per atom. Opposed spins can themselves lower the symmetry and reach such a state, so the difference between the two orders may be off by as much.", "r²SCAN0 began from r²SCAN's result, and ran on a coarser k-mesh. Its energy is corrected to the usual mesh by the change that r²SCAN shows between the two, which in a metal leaves it uncertain by 5 to 20 meV per atom."], "caution": "Some of these results are doubtful; see the notes after them.", "structure": {"cell": {"a": 9.305, "c": 4.757}, "sites": [["Fe", "8g", 0.0447, 0.1402, 0.2381], ["Fe", "8g", 0.0771, 0.6035, 0.0211], ["Fe", "8g", 0.1578, 0.7166, 0.4756], ["P", "8g", 0.0561, 0.2106, 0.743]], "relaxed_in": "r²SCAN0", "starting_structure": "a calculated one from the Materials Project", "before_relaxation": {"space_group": "I-4", "cell": {"a": 9.099, "c": 4.389}, "sites": [["Fe", "8g", 0.0269, 0.1384, 0.2481], ["Fe", "8g", 0.0817, 0.6032, 0.0112], ["Fe", "8g", 0.1709, 0.717, 0.4893], ["P", "8g", 0.0425, 0.2062, 0.7467]]}}, "values": {"volume_Å3_per_atom": 12.87, "density_g_per_cm3": 6.4, "formation_energy_eV_per_atom": -0.269, "band_gap_eV": 0.0, "magnetic_order": "ferromagnetic", "net_spin_moment_μB_per_formula_unit": 9.3, "largest_atomic_spin_moment_μB": 3.29}, "notes_on_the_results": {"notes": ["Relaxed Fe₃P: space group I-4, 16 atoms in the primitive cell, 12.87 Å³ per atom, 6.40 g/cm³", "Neighbours: Fe1 has 4 P at 2.39 to 2.50 Å and 8 Fe at 2.57 to 2.98 Å. Fe2 has 2 P at 2.38 and 2.51 Å and 10 Fe at 2.40 to 2.99 Å. Fe3 has 3 P (1 at 2.35, 1 at 2.41 and 1 at 2.46 Å) and 10 Fe at 2.52 to 3.00 Å. P has 9 Fe at 2.35 to 2.51 Å.", "Formation energy: −0.269 eV per atom, from ferromagnetic bcc Fe (space group Im-3m) and black P (space group Cmce; measured enthalpies usually start from red P or else from white P, which lies higher).", "Magnetism: ferromagnetic, with a net moment of 9.30 μB per formula unit (μ₀M = 2.105 T). The moments within atomic spheres, whose radii are about 0.4 of each atom's shortest bond and so grow with it, are Fe1 3.28, Fe2 3.29, Fe3 3.20, P 0.06 μB. r²SCAN searched the magnetic orders from 24 collinear starts, and its best with opposed spins was then relaxed in r²SCAN0 too. In r²SCAN0 that lies 75 meV per Fe above parallel spins, give or take 27 on these k-meshes. In r²SCAN itself, the best order with opposed spins lies 49 meV per Fe above parallel spins.", "r²SCAN had relaxed the crystal to 11.36 Å³ per atom.", "Band gap (r²SCAN0): none, so it is a metal. The run keeps the crystal's symmetry, so it would miss a gap that needs orbitals or charges to order."]}, "run_times": {"this_calculation": ["r²SCAN single point, 19 runs: from 12 s (16 atoms, 180 k-points, light settings) to 1.9 min (32 atoms, 90 k-points, spin-polarised, light settings) on 4 vCPUs, summing to 14 min.", "r²SCAN single point, 12 runs (spin-polarised): from 10 s (16 atoms, 180 k-points, light settings) to 67 s (32 atoms, 216 k-points) on 16 vCPUs, summing to 5.2 min.", "r²SCAN relaxation, 2 runs (spin-polarised): 7 s (16 atoms, 320 k-points, 11 steps) and 7 s (32 atoms, 108 k-points, 10 steps) on one H100 GPU.", "r²SCAN relaxation, 2 runs (32 atoms, spin-polarised): 33 s (96 k-points, 2 steps) and 49 s (108 k-points, 8 steps) on 16 vCPUs (AMD EPYC).", "r²SCAN0 single point, 4 runs (spin-polarised): from 20 min (16 atoms, 96 k-points) to 69 min (32 atoms, 48 k-points) on 32 vCPUs (AMD EPYC), summing to 2.5 h.", "r²SCAN0 relaxation, 3 runs (spin-polarised): from 26 min (16 atoms, 81 k-points, 4 steps) to 3.6 h (32 atoms, 48 k-points, 8 steps) on 32 vCPUs (AMD EPYC), summing to 5.5 h.", "Together these used 258 vCPU-hours and 15 s of an H100."]}}